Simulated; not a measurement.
{"formula": "Sc2Co3Ni", "space_group": "P6_3/mmc", "property": "relaxed structure and formation energy", "method": {"name": "r²SCAN", "program": "dft", "known_error": "On magnetic metals in our tests, it missed measured formation enthalpies by 0.08 eV per atom and volumes by 2% on average. Its competing phases and elements may have used any of our builds. Put on one zero, their energies agreed within 0.13 meV per atom in nine of ten, but about one magnetic run in fifty ended in another state."}, "notes": ["A learned potential took the relaxation's first steps, and DFT finished it. No distortion of lower symmetry was looked for, except any that an order of spins or orbitals brings, so the crystal may be unstable against one.", "The hull is built from a list of measured and predicted phases of these elements, in the same method. Most of those were relaxed by a learned potential and then loosely by DFT, which in a few left the potential's cell as it was.", "In our tests the cohesive energies of 22 transition metals missed by 0.4 eV per atom on average, and a compound carries its elements' errors in proportion.", "The states at the Fermi level are averaged over about 0.1 eV.", "The formation energy is relative to hcp Sc (ferromagnetic in r²SCAN, unlike the real metal; the moments lower that metal by about 40 meV per Sc atom), ferromagnetic fcc Co (lower in r²SCAN than its usual form) and ferromagnetic fcc Ni.", "r²SCAN puts the magnetic metals Cr, Fe and Co too low in energy beside many of their compounds, so one that has been made can seem unstable, most of all where that element is among its competing phases. In our tests, the formation energies of CoSb, Co₂P, Zr₂Co, HfCo₂, FeGe, FeSi and Cr₃Si lay about 0.1 to 0.2 eV per atom above measured ones, but those of Pt's alloys with Cr or Fe (CrPt₃, FePt, FePt₃ and Fe₃Pt) lay about as far below.", "r²SCAN can give a metal moments that are too large, or that the real one lacks, and can choose the wrong order."], "values": {"formation_energy_eV_per_atom": -0.335, "energy_above_hull_meV_per_atom": 6, "cohesive_energy_eV_per_atom": 4.82, "band_gap_eV": 0.0, "states_at_fermi_level_per_eV_per_atom": 0.54, "unenhanced_sommerfeld_coefficient_mJ_per_K2_per_mol_of_atoms": 1.28, "density_g_per_cm3": 6.58, "volume_Å3_per_atom": 13.7, "magnetic_order": "ferromagnetic", "kind_of_order_is_decided_in_this_method": true, "net_moment_μB_per_formula_unit": 3.42, "dimensions_of_bonding": 3, "is_polar": false, "nearest_neighbours_Å": {"Co–Co": 2.38, "Co–Ni": 2.5, "Sc–Ni": 2.82}, "neighbours": {"Sc": "3 Ni at 2.82 Å, 9 Co (6 at 2.82 and 3 at 2.99 Å) and 4 Sc (3 at 2.99 and 1 at 3.00 Å)", "Co": "4 Co (2 at 2.38 and 2 at 2.41 Å), 2 Ni at 2.50 Å and 6 Sc (4 at 2.82 and 2 at 2.99 Å) [icosahedron]", "Ni": "6 Co at 2.50 Å and 6 Sc at 2.82 Å [icosahedron]"}, "lowest_mixture_of_other_formulas": [{"formula": "ScCo2", "space_group": "Fd-3m", "share_of_atoms": 0.75, "formation_energy_eV_per_atom": -0.275, "structure_is_from": "the Materials Project"}, {"formula": "ScNi2", "space_group": "Fd-3m", "share_of_atoms": 0.25, "formation_energy_eV_per_atom": -0.488, "structure_is_from": "the Materials Project"}], "energy_above_that_mixture_meV_per_atom": -7}, "structure": {"cell": {"a": 4.781, "c": 8.302}, "sites": [["Sc", "4f", "1/3", "2/3", 0.0694], ["Co", "6h", 0.8323, 0.6646, 0.25], ["Ni", "2a", 0, 0, 0]], "relaxed_in": "r²SCAN", "before_relaxation": {"source": "a calculated one from the Alexandria database", "space_group": "P6_3/mmc", "cell": {"a": 4.837, "c": 8.144}, "sites": [["Sc", "4f", "1/3", "2/3", 0.0676], ["Co", "6h", 0.8308, 0.6616, 0.25], ["Ni", "2a", 0, 0, 0]]}}, "notes_on_the_results": {"notes": ["The crystal lies 6 meV per atom above another structure of this formula, one from Alexandria in space group R-3m. That structure has a formation energy of −0.341 eV per atom and 13.7 Å³ per atom, and is listed with 6 atoms in its primitive cell. On its own mesh of k-points, that structure's gap is zero in r²SCAN."]}, "run_times": {"relaxation_and_ground_state": ["The learned potential PET-OMat, first guess at the structure, which DFT may not use (12 atoms): 8 s on 4 vCPUs (Intel Xeon).", "r²SCAN single point, 2 runs (12 atoms, spin-polarised): 16 s (75 k-points) and 1.7 min (320 k-points, light settings) on 4 vCPUs.", "r²SCAN relaxation, 3 runs (spin-polarised): from 21 s (12 atoms, 320 k-points, 6 steps) to 55 s (24 atoms, 192 k-points, 5 steps) on 16 vCPUs, summing to 2.0 min.", "r²SCAN single point, 4 runs (12 atoms, light settings): from 20 s (320 k-points) to 55 s (320 k-points, spin-polarised) on 4 vCPUs (Intel Xeon), summing to 2.5 min.", "r²SCAN single point, 9 runs (spin-polarised): from 10 s (12 atoms, 726 k-points) to 73 s (24 atoms, 160 k-points, light settings) on 16 vCPUs, summing to 4.7 min.", "r²SCAN single point with band energies (12 atoms, 726 k-points, bands at 128 k-points, spin-polarised): 28 s on 16 vCPUs (Intel Xeon).", "Together these used 2.2 vCPU-hours."]}}